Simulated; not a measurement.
{"formula": "Mg3PN", "space_group": "Pm-3m", "property": "orbital make-up of the electronic states", "method": {"name": "r²SCAN, with Löwdin's projections of the states", "program": "our DFT code", "known_error": "In our tests on 61 crystals, our DFT code and VASP agreed within 0.05 eV on a centre and 1 point on a share nine times in ten, but another choice of orbitals often changes a share by 10 to 60% of itself, and typically moves a centre by 0.1 eV, or by 0.3 for an early metal's d and 0.7 for a metal's p."}, "notes": ["Our DFT code projects the states on free atoms' orbitals, made orthogonal by Löwdin's method, and our own script averages over energy, so counts and shares are approximate.", "A shell's centre is the mean energy of the middle 80% of its filled states, over all its element's atoms, and its marks are the means around their 10% and 90% points. Its count includes its share of the bonds, so a formally empty shell has one too.", "What a shell has below the lowest energy that is counted, as in the 2s bands of N, O and F, is left out, so its count can be short.", "Energies are from the valence-band top, and states are counted down to −12 eV. A shell may have gaps between its marks, so its centre is a mean and needn't be a level. Weight in a distant band can pull a mark far out, and the centre too.", "The shares of the highest filled and the lowest empty state are means over any states that are degenerate with them. Those within 0.3 eV can differ, since a flatter band nearby can outweigh that state.", "The remaining notes are on the crystal's structure and ground state.", "The gap in r²SCAN is typically 20 to 30% too narrow, by our tests."], "caution": "Some of these results are doubtful; see the notes after them.", "values": {"filled_shells": {"P 3p": {"electrons_per_atom": 5.0, "centre_eV": -1.99, "lower_mark_eV": -4.6, "upper_mark_eV": -0.6}, "N 2p": {"electrons_per_atom": 5.1, "centre_eV": -2.99, "lower_mark_eV": -4.7, "upper_mark_eV": -1.0}}, "shares_within_0.3_eV_of_the_valence_band_top_percent": {"P 3p": 68, "N 2p": 28, "the rest": 4}, "shares_within_0.3_eV_of_the_conduction_band_bottom_percent": {"P 3p": 1, "the rest": 98}, "shares_of_the_highest_filled_state_percent": {"P 3p": 70, "N 2p": 28, "the rest": 2}, "shares_of_the_lowest_empty_state_percent": {"the rest": 100}}, "structure": {"cell": {"a": 4.152}, "sites": [["Mg", "3c", 0, 0.5, 0.5], ["P", "1a", 0, 0, 0], ["N", "1b", 0.5, 0.5, 0.5]], "relaxed_in": "r²SCAN", "starting_structure": "a calculated one from the Open Quantum Materials Database"}, "ground_state": {"method": "r²SCAN", "program": "our DFT code", "energy_above_hull_meV_per_atom": 14, "magnetic_order": "none"}, "notes_on_the_results": {"notes": ["The rest of the states lies in shells that aren't named, such as most elements' outer s, or in no orbital, as between the atoms. At the conduction-band bottom it is so large that the named shells are a poor description. Most metals' empty p shells aren't projected on, so their neighbours' counts and shares take in part of that weight.", "The remaining notes are on the crystal's structure and ground state.", "The crystal lies 14 meV per atom above another structure of this formula, one built by analogy with a form of Ca₃AsN, in space group Pnma."]}, "run_times": {"this_property": ["Our DFT code, r²SCAN single point with density of states (5 atoms, 6×6×6 k-mesh, 14×14×14 k-mesh for the density of states): 6 s on 4 vCPUs (AMD EPYC)."]}}